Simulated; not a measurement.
{"material": "amorphous In₆₆Sn₂₄W₁₀ oxide", "family": "amorphous oxide semiconductors", "design": {"base": "In", "second": "W", "second_percent": 10, "third": "Sn", "third_percent": 24, "fourth": null, "fourth_percent": 0}, "nominal_atomic_percent": {"In": 23.83, "O": 63.9, "Sn": 8.66, "W": 3.61}, "method": "The learned potential PET-MAD-S 1.6 cooled 6 melts of about 101 atoms (starting temperature 3600 to 4100 K) at 80 to 90 K/ps, with its pressure corrected to DFT's, to 45% of their starting temperature, and then to 300 K in a few ps. r²SCAN+rVV10 then relaxed each glass's atoms and volume at 0 K. Springs kept the hot anions from pairing. So fast a quench leaves more disorder than a real glass has, and the composition may really crystallise or unmix. VASP then calculated the cells in r²SCAN+rVV10 at one k-point, without spin. A cell counts as relaxed if no force is over 0.15 eV/Å. A learned potential proposes how the ions follow a strain or a field, and directions in which it slides are pinned. That can leave one cell's modulus a fifth too high. The moduli are Voigt's averages, an upper bound. Neighbours are counted within 1.32 times the cation's usual distance to its three nearest anions, and their means are over the cations. The mean bond length averages each kind of bond's median. The formation energy is from the elements' crystals and molecules, whose runs had their own cutoff and k-meshes, with no correction. The electrons' responses are plain r²SCAN's. ε∞ is from our DFT code, by perturbation theory on a 3×3×3 mesh, with the cells as VASP had relaxed them. The ions' part of κ is VASP's, with Born charges from a finite field at one k-point. The spectrum is VASP's, of independent electrons on a 3×3×3 mesh, with the empty bands raised by HSE06's shift. Tauc's line is fitted where α is 30,000 to 200,000 per cm, and no gap is given where it ends well below the cells' lowest transitions. The index is at 633 nm, from our DFT code's ε∞, with that spectrum's dispersion.", "check_against_measurements": {"summary": "Against measurements on dense films and bulk glasses of oxides and oxynitrides, this method's mean error, and its root-mean-square error in a change, were: density 1% low and 5% (45 cases); Young's modulus 18% low and 21% (29 cases); index 1% high and 3% (34 cases); dielectric constant κ 3% low and 37% (76 cases); Tauc gap 13% low and 23% (31 cases, and 1 with no value). Over amorphous materials of all sorts, they were 1% high and 2% for 50 bond lengths, and 1% high and 13% for 53 coordination numbers. No formation energy or thermal conductivity was compared. Those cases had ε∞ from VASP's finite field at one k-point, so the index and κ with our DFT code's ε∞ haven't been compared with measurements.", "properties": {"density": {"bar": "met", "least_change_taken_as_resolved": "12%"}, "Young's modulus": {"bar": "missed, with an error in a change of 21% (23% among films), against a bar of 11% and 64% for predicting no change", "least_change_taken_as_resolved": "26%"}, "refractive index": {"bar": "missed, with an error in a change of 4.1% among films, against a bar of 3.5% and 19% for predicting no change", "least_change_taken_as_resolved": "7%"}, "dielectric constant κ": {"bar": "missed, with an error in a change of 37% (45% among films), against a bar of 15% and 90% for predicting no change", "least_change_taken_as_resolved": "57%"}, "mean bond length": {"bar": "missed, with an error in a change of 2.7% among films, against a bar of 2% and 22% for predicting no change", "least_change_taken_as_resolved": "4%"}, "mean coordination number": {"bar": "missed, with an error in a change of 13% (15% among films), against a bar of 10% and 69% for predicting no change", "least_change_taken_as_resolved": "17%"}}}, "density_g_per_cm3": {"mean": 6.735, "standard_error": 0.037, "cells": 6}, "youngs_modulus_gpa": {"mean": 95.694, "standard_error": 4.626, "cells": 6}, "refractive_index": {"mean": 2.133, "standard_error": 0.01, "cells": 4}, "static_dielectric_constant": {"mean": 15.935, "standard_error": 0.575, "cells": 4}, "tauc_gap_ev": {"mean": 2.731, "standard_error": 0.056, "cells": 4}, "mean_coordination": {"mean": 5.633, "standard_error": 0.037, "cells": 6}, "mean_bond_length_angstrom": {"mean": 2.107, "standard_error": 0.003, "cells": 6}, "formation_energy_ev_per_atom": {"mean": -1.833, "standard_error": 0.005, "cells": 6}, "reuss_lower_bound_on_youngs_modulus_gpa": 81.158, "neighbours": {"In": {"O": {"number": 5.618, "median_distance_angstrom": 2.159}}, "O": {"In": {"number": 2.096, "median_distance_angstrom": 2.159}, "Sn": {"number": 0.772, "median_distance_angstrom": 2.055}, "W": {"number": 0.313, "median_distance_angstrom": 1.882}}, "Sn": {"O": {"number": 5.731, "median_distance_angstrom": 2.055}}, "W": {"O": {"number": 5.5, "median_distance_angstrom": 1.882}}}, "spectrum": {"note": "Near and below the gap it includes the defect states that so fast a quench leaves.", "photon_energy_ev": [1.7, 2.2, 2.7, 3.2, 3.7, 4.2, 4.7, 5.2, 5.7], "epsilon_2": [0.0, 0.0, 0.032, 0.212, 0.636, 1.098, 1.686, 2.222, 2.622]}, "notes_on_the_results": {"remarks": ["HSE06's highest filled and lowest empty levels at Γ, which may be a defect's, lie 2.61, 2.66, 2.51, 2.55 eV apart in the cells. It puts the six levels on each side of the gap 1.07 eV further apart, on average, than r²SCAN does.", "Tauc's line is fitted to the cells' mean r²SCAN spectrum of independent electrons, raised by that much, where α is 30,000 to 200,000 cm⁻¹. α first reaches 10,000 cm⁻¹ at 3.10 eV and 100,000 cm⁻¹ at 4.25 eV.", "The cells' own indices are 2.123, 2.146, 2.111, 2.153, and those cells' mean density is 6.747 g/cm³."]}, "run_times": ["r²SCAN response to a field in our DFT code, 4 runs (99 to 103 atoms): 29 to 35 s each on one H100."]}